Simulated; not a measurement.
{"formula": "SrIrF6", "space_group": "R-3", "property": "orbital make-up of the electronic states", "method": {"name": "r²SCAN, with Löwdin's projections of the states", "program": "our DFT code", "known_error": "In our tests on 61 crystals, our DFT code and VASP agreed within 0.05 eV on a centre and 1 point on a share nine times in ten, but another choice of orbitals often changes a share by 10 to 60% of itself, and typically moves a centre by 0.1 eV, or by 0.3 for an early metal's d and 0.7 for a metal's p."}, "notes": ["Our DFT code projects the states on free atoms' orbitals, made orthogonal by Löwdin's method, and our own script averages over energy, so counts and shares are approximate.", "A shell's centre is the mean energy of the middle 80% of its filled states, over all its element's atoms, and its marks are the means around their 10% and 90% points. Its count includes its share of the bonds, so a formally empty shell has one too.", "What a shell has below the lowest energy that is counted, as in the 2s bands of N, O and F, is left out, so its count can be short.", "Energies are from the valence-band top, and states are counted down to −12 eV. A shell may have gaps between its marks, so its centre is a mean and needn't be a level. Weight in a distant band can pull a mark far out, and the centre too.", "The shares of the highest filled and the lowest empty state are means over any states that are degenerate with them. Those within 0.3 eV can differ, since a flatter band nearby can outweigh that state.", "The rest of the states lies in shells that aren't named, such as most elements' outer s, or in no orbital, as between the atoms. Most metals' empty p shells aren't projected on, so their neighbours' counts and shares take in part of that weight.", "The empty d shell of Sr is projected on for the shares, and not for the counts.", "The d shell of Sr is wide enough to take in part of the neighbours' states, so its weight in the filled states can be too high.", "These states are calculated without spin–orbit coupling, which would split Ir 5d.", "The remaining notes are on the crystal's structure and ground state.", "With spin–orbit coupling a gap in r²SCAN is usually too narrow, so it needn't be nearer the real one than the gap without.", "The magnetic orders were compared without spin–orbit coupling, which is strong on Ir, and can change which is lowest.", "r²SCAN can choose the wrong magnetic order, or give one to a crystal that really has none."], "caution": "The crystal's structure or ground state is in some doubt; see the notes after the results.", "values": {"filled_shells": {"Ir 5d": {"electrons_per_atom": 6.4, "centre_eV": -3.28, "lower_mark_eV": -7.1, "upper_mark_eV": -0.1}, "F 2p": {"electrons_per_atom": 5.6, "centre_eV": -4.56, "lower_mark_eV": -6.7, "upper_mark_eV": -3.0}}, "shares_within_0.3_eV_of_the_valence_band_top_percent": {"Ir 5d": 68, "F 2p": 30, "Sr 4d": 1, "the rest": 1}, "shares_within_0.3_eV_of_the_conduction_band_bottom_percent": {"Ir 5d": 72, "F 2p": 26, "Sr 4d": 1, "the rest": 1}, "shares_of_the_highest_filled_state_percent": {"Ir 5d": 67, "F 2p": 32, "the rest": 1}, "shares_of_the_lowest_empty_state_percent": {"Ir 5d": 75, "F 2p": 22, "Sr 4d": 3, "the rest": 1}, "other_spins_edge_below_the_valence_band_top_eV": 0.3, "other_spins_edge_above_the_conduction_band_bottom_eV": 2.72, "top_and_bottom_have_opposite_spins": false}, "structure": {"cell": {"a": 5.367, "c": 15.368}, "sites": [["Sr", "3a", 0, 0, 0], ["Ir", "3b", 0, 0, 0.5], ["F", "18f", -0.0328, 0.3531, 0.9084]], "relaxed_in": "r²SCAN", "starting_structure": "a calculated one from the Open Quantum Materials Database"}, "ground_state": {"method": "r²SCAN", "program": "our DFT code", "energy_above_hull_meV_per_atom": 34, "magnetic_order": "ferromagnetic", "kind_of_order_is_decided_in_this_method": false}, "notes_on_the_results": {"notes": ["The remaining notes are on the crystal's structure and ground state.", "The crystal lies 34 meV per atom above another structure of this formula, one built by analogy with a form of BaIrF₆, in space group P-1.", "The magnetic order is undecided, since the lowest states are too close to rank with confidence.", "The gap depends on the order: in r²SCAN and on the same k-points, another state, with opposed spins and no net moment, has a gap that is 0.09 eV wider.", "Without a U, the gap in r²SCAN of a compound with moments on an open d shell can be several times too narrow.", "Spin–orbit coupling takes the ground state's largest spin moment from 0.52 to 0.34 μB."]}, "run_times": {"this_property": ["Our DFT code, r²SCAN single point with density of states, 2 runs (8 atoms, 7×7×7 k-mesh, 13×13×13 k-mesh for the density of states, spin-polarised): 26 to 28 s each on 16 vCPUs (AMD EPYC).", "Of these, the runs added for the analysis of the shells (methods run: r²SCAN) used 7.5 vCPU-minutes.", "Of these, the runs added for the analysis of the band edges (methods run: r²SCAN) used 6.9 vCPU-minutes.", "A calculation may also rest on runs that weren't added for it."]}}